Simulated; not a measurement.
{"formula": "CsLiPbS2", "space_group": "C2/m", "property": "spin–orbit splittings at the band edges", "method": {"name": "r²SCAN with spin–orbit coupling", "program": "dft", "known_error": "In our tests on 11 semiconductors with no atom heavier than tellurium, r²SCAN's split-off energies were typically 5% under the measured ones (in Carrier and Wei, arXiv:cond-mat/0403409), while its gaps are usually too narrow, and its spin splittings have had only one test against measurement (Sakano et al., arXiv:1205.3005)."}, "notes": ["The bands, and so the gap, were made self-consistent with spin–orbit coupling, with no atom moved.", "The crystal has an inversion, which with time reversal keeps every level twofold, so no band's spins are split.", "The ground state's gap with the coupling is from another run, whose band edges were sought in another way.", "Coordinates of k are in the reciprocal axes of the conventional cell.", "The remaining notes are on the crystal's structure and ground state.", "The gap in r²SCAN+rVV10 is typically 20 to 30% too narrow, by our tests.", "With spin–orbit coupling a gap in r²SCAN+rVV10 is usually too narrow, so it needn't be nearer the real one than the gap without."], "structure": {"cell": {"a": 15.007, "b": 4.267, "c": 9.479, "beta": 90.41}, "sites": [["Cs", "4i", 0.1624, 0, 0.1804], ["Li", "4i", 0.1964, 0, 0.5644], ["Pb", "4i", 0.444, 0, 0.2867], ["S", "4i", 0.1534, 0, 0.815], ["S", "4i", 0.3594, 0, 0.5265]], "relaxed_in": "r²SCAN+rVV10", "starting_structure": "a calculated one from the Alexandria database"}, "values": {"r²SCAN_gap_without_the_coupling_eV": 2.27, "r²SCAN_gap_with_the_coupling_eV": 2.07, "valence_top_at": "near k = (1, 0.17, −0.5)", "conduction_bottom_at": "zone-boundary point k = (1, 0, 0)", "valence_spin_splitting_meV": 0, "valence_spin_splitting_coefficient_α_eV_Å": 0, "conduction_spin_splitting_meV": 0, "conduction_spin_splitting_coefficient_α_eV_Å": 0}, "ground_state": {"method": "r²SCAN+rVV10", "program": "dft", "energy_above_hull_meV_per_atom": 9, "magnetic_order": "none"}, "notes_on_the_results": {"notes": ["Without the coupling, neither edge is a threefold level that lies clear of the other bands, so no split-off energy is given."]}, "run_times": {"this_property": ["r²SCAN single point, 2 runs (10 atoms): 10 s (40 k-points) and 24 s (144 k-points) on 4 vCPUs (Intel Xeon).", "r²SCAN single point with band energies (10 atoms, 40 k-points, bands at 86 k-points): 6 s on 16 vCPUs (AMD EPYC).", "r²SCAN single point with band energies, 2 runs (10 atoms, 40 k-points): 9 s (bands at 15 k-points) and 17 s (bands at 37 k-points) on 4 vCPUs (Intel Xeon).", "r²SCAN+SOC single point with band energies (10 atoms, 40 k-points, with a search for the band edges over many further k-points): 13 s on 16 vCPUs (Intel Xeon).", "Together these used 9.1 vCPU-minutes."]}}